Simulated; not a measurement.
{"formula": "Rb2Cr2SnSe6", "space_group": "C2/m", "property": "magnetic ground state among collinear orders", "method": {"name": "r²SCAN+rVV10", "program": "dft", "known_error": "On insulators without a U in our tests, it told rightly whether a magnet has a net moment or is an antiferromagnet in 124 of 135, missed measured ordered moments by 0.4 μB on average, and gave an order to 9 of 22 that really have none. Its competing phases and elements may have used any of our builds. Put on one zero, their energies agreed within 0.13 meV per atom in nine of ten, but about one magnetic run in fifty ended in another state."}, "notes": ["The moments are spins alone, and a site's is that within a sphere whose radius is about 0.4 of its atom's shortest bond.", "A label such as Se2 counts that element's sites, in the structure's order.", "The values with spin–orbit coupling rest on a further run, with no atom moved and the spins started along c. All the others leave it out.", "Without a U, the gap in r²SCAN+rVV10 of a compound with moments on an open d shell can be several times too narrow.", "With spin–orbit coupling a gap in r²SCAN+rVV10 is usually too narrow, so it needn't be nearer the real one than the gap without."], "caution": "Some of these results are doubtful; see the notes after them.", "structure": {"cell": {"a": 6.55, "b": 11.389, "c": 8.28, "beta": 104.57}, "sites": [["Rb", "4g", 0, 0.1631, 0], ["Cr", "4h", 0, 0.3325, 0.5], ["Sn", "2c", 0, 0, 0.5], ["Se", "4i", 0.2937, 0, 0.3215], ["Se", "8j", 0.2322, 0.1741, 0.6767]], "relaxed_in": "r²SCAN+rVV10", "starting_structure": "a calculated one from the Alexandria database"}, "values": {"magnetic_order": "antiferromagnetic", "kind_of_order_is_decided_in_this_method": true, "net_moment_μB_per_formula_unit": 0.0, "site_moments_μB": {"Cr": [2.9, -2.9], "Se2": [0.08, -0.08]}, "with_spin_orbit": {"sizes_of_spin_moments_μB": {"Cr": 2.9}}, "without_it_on_the_same_k_points": {"sizes_of_spin_moments_μB": {"Cr": 2.9}}, "list_of_orders": [{"order": "the ground state's order (spins opposed in none of the Cr–Cr pairs at 3.78 Å, all at 3.82 Å and all at 8.28 Å)", "energy_meV_per_magnetic_atom": -3.5}, {"order": "spins opposed in none of the Cr–Cr pairs at 3.78 Å, all at 3.82 Å and none at 8.28 Å", "energy_meV_per_magnetic_atom": -3.4}, {"order": "spins opposed in half of the Cr–Cr pairs at 3.78 Å, none at 3.82 Å and all at 8.28 Å", "energy_meV_per_magnetic_atom": -2.9}, {"order": "spins opposed in half of the Cr–Cr pairs at 3.78 Å, none at 3.82 Å and none at 8.28 Å", "energy_meV_per_magnetic_atom": -2.9}, {"order": "parallel spins", "energy_meV_per_magnetic_atom": 0}, {"order": "spins opposed in all of the Cr–Cr pairs at 3.78 Å, none at 3.82 Å and all at 8.28 Å", "energy_meV_per_magnetic_atom": 17.7}]}, "ground_state": {"method": "r²SCAN+rVV10", "program": "dft", "energy_above_hull_meV_per_atom": 8}, "notes_on_the_results": {"notes": ["By their coarse meshes of k-points, the list's energies can be several meV off.", "Spins are parallel out to 3.78 Å, and opposed in all of the Cr–Cr pairs at 3.81 Å.", "This is the lowest state found from 13 collinear starts. The list's distances and energies, per Cr, are from rougher runs with fewer k-points, on the structure relaxed from parallel spins. With the two compared states relaxed and with the full k-points, this state lies 4.3 meV per Cr below parallel spins. The list leaves out further states, from +0.1 up.", "The ground state's band edges weren't searched for again with spin–orbit coupling, so its gap with that may be too wide."]}}